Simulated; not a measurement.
{"formula": "Ca3AsCl3", "space_group": "Pm-3m", "property": "orbital make-up of the electronic states", "method": {"name": "r²SCAN+rVV10, with Löwdin's projections of the states", "program": "our DFT code", "known_error": "In our tests on 61 crystals, our DFT code and VASP agreed within 0.05 eV on a centre and 1 point on a share nine times in ten, but another choice of orbitals often changes a share by 10 to 60% of itself, and typically moves a centre by 0.1 eV, or by 0.3 for an early metal's d and 0.7 for a metal's p."}, "notes": ["Our DFT code projects the states on free atoms' orbitals, made orthogonal by Löwdin's method, and our own script averages over energy, so counts and shares are approximate.", "A shell's centre is the mean energy of the middle 80% of its filled states, over all its element's atoms, and its marks are the means around their 10% and 90% points. Its count includes its share of the bonds, so a formally empty shell has one too.", "Energies are from the valence-band top, and states are counted down to −17 eV. A shell may have gaps between its marks, so its centre is a mean and needn't be a level. Weight in a distant band can pull a mark far out, and the centre too.", "The shares of the highest filled and the lowest empty state are means over any states that are degenerate with them. Those within 0.3 eV can differ, since a flatter band nearby can outweigh that state.", "The rest of the states lies in shells that aren't named, such as most elements' outer s, or in no orbital, as between the atoms. Most metals' empty p shells aren't projected on, so their neighbours' counts and shares take in part of that weight.", "The empty d shell of Ca is projected on for the shares, and not for the counts.", "The d shell of Ca is wide enough to take in part of the neighbours' states, so its weight in the filled states can be too high.", "The remaining notes are on the crystal's structure and ground state.", "The gap in r²SCAN+rVV10 is typically 20 to 30% too narrow, by our tests."], "structure": {"cell": {"a": 5.716}, "sites": [["Ca", "3c", 0, 0.5, 0.5], ["As", "1b", 0.5, 0.5, 0.5], ["Cl", "3d", 0.5, 0, 0]], "relaxed_in": "r²SCAN+rVV10", "starting_structure": "a calculated one from the Materials Project"}, "values": {"filled_shells": {"As 4s": {"electrons_per_atom": 1.7, "centre_eV": -9.16, "lower_mark_eV": -9.3, "upper_mark_eV": -8.8}, "As 4p": {"electrons_per_atom": 5.1, "centre_eV": -0.93, "lower_mark_eV": -1.4, "upper_mark_eV": -0.4}, "Cl 3p": {"electrons_per_atom": 5.8, "centre_eV": -4.3, "lower_mark_eV": -4.9, "upper_mark_eV": -3.4}}, "shares_within_0.3_eV_of_the_valence_band_top_percent": {"As 4p": 85, "Ca 3d": 7, "Cl 3p": 4, "the rest": 4}, "shares_within_0.3_eV_of_the_conduction_band_bottom_percent": {"Ca 3d": 92, "As 4p": 1, "Cl 3p": 1, "the rest": 6}, "shares_of_the_highest_filled_state_percent": {"As 4p": 92, "Cl 3p": 5, "the rest": 3}, "shares_of_the_lowest_empty_state_percent": {"Ca 3d": 94, "the rest": 6}}, "ground_state": {"method": "r²SCAN+rVV10", "program": "our DFT code", "energy_above_hull_meV_per_atom": 0, "magnetic_order": "none"}, "run_times": {"this_property": ["Our DFT code, r²SCAN+rVV10 single point with density of states, 2 runs (7 atoms, 5×5×5 k-mesh, 10×10×10 k-mesh for the density of states): 6 s each on 16 vCPUs (AMD EPYC).", "Of these, the runs added for the analysis of the shells (methods run: r²SCAN+rVV10) used 96 vCPU-seconds.", "Of these, the runs added for the analysis of the band edges (methods run: r²SCAN+rVV10) used 96 vCPU-seconds.", "A calculation may also rest on runs that weren't added for it."]}}